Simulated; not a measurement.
{"formula": "NaZn(OH)3", "space_group": "P4_2bc", "property": "refractive index and optical absorption", "method": {"name": "r²SCAN by independent particles, moved to HSE06's gap, without excitons, local fields, phonons or spin–orbit coupling", "program": "dft", "known_error": "In our tests on 54 crystals with direct gaps over 1.2 eV, it missed the refractive index measured below the gap by 3% on average, while Abbe numbers were about a quarter too high, and absorption near the edge was often only half the measured."}, "notes": ["The remaining notes are on the crystal's structure and ground state.", "The gap in r²SCAN is typically 20 to 30% too narrow, by our tests."], "structure": {"cell": {"a": 10.769, "c": 5.237}, "sites": [["Na", "8c", 0.0921, 0.1196, 0], ["Zn", "8c", 0.0556, 0.3076, 0.4681], ["O", "8c", 0.0662, 0.3305, 0.0893], ["O", "8c", 0.0991, 0.1327, 0.5275], ["O", "8c", 0.1223, 0.6858, 0.5326], ["H", "8c", 0.0172, 0.642, 0.0399], ["H", "8c", 0.1364, 0.811, 0.0243], ["H", "8c", 0.1412, 0.6785, 0.7139]], "relaxed_in": "r²SCAN", "starting_structure": "a calculated one from the Materials Project"}, "values": {"refractive_index_at_long_wavelengths": 1.57, "electronic_permittivity": 2.46, "refractive_index_at_589_nm": 1.59, "refractive_index_at_589_nm_by_polarisation": {"across c": 1.59, "along c": 1.58}, "birefringence_at_long_wavelengths": 0.015, "birefringence_at_589_nm": 0.016, "abbe_number": 52, "onset_of_direct_absorption_at_1_per_μm_eV": 5.32, "onset_above_band_gap_eV": 0.09, "onset_of_direct_absorption_at_10_per_μm_eV": 6.01, "direct_absorption_at_589_nm_per_μm": 0, "efficiency_of_an_ideal_solar_cell_0.5_μm_thick_by_direct_absorption_percent": 0.0}, "ground_state": {"method": "r²SCAN", "program": "dft", "energy_above_hull_meV_per_atom": 0, "magnetic_order": "none"}, "notes_on_the_results": {"notes": ["Every transition is moved up by 1.35 eV, which makes the least direct gap 5.27 eV, as in HSE06. The band gap in HSE06 is 5.22 eV, and without phonons nothing is absorbed between the two.", "The transition across r²SCAN's least direct gap, at Γ, is allowed: its Kane energy 2|p|²/m is 1.30 eV, as a mean over polarisations (2.0 across c and 0.00 along c). That is summed over the 2 transitions within about 0.03 eV of the lowest. Another strong transition lies only 0.09 eV higher, and isn't counted.", "The polarisations' onsets lie close together: their spread, from where one reaches 1 per μm to where all do, is 0.07 eV.", "Up to 12 eV, the mean ε₂, smoothed by 0.1 eV, has a peak of 1.9 at 11.2 eV.", "The onsets share the error of HSE06's gap. In our tests on crystals other than halides to which it gave 4 to 6 eV, HSE06 missed 14 measured band gaps by 0.4 eV on average, nearly always too narrow, and 28 edges of absorption by as much, either way."]}, "run_times": {"this_property": ["HSE06 single point with band energies (64 atoms, 8 k-points, bands at 3 k-points): 57 s on 16 vCPUs (AMD EPYC).", "r²SCAN single point with independent-particle optics (64 atoms, 32 k-points, 318 bands, k·p interpolation between the k-points): 57 s on 16 vCPUs (AMD EPYC).", "r²SCAN single point with independent-particle optics (64 atoms, 32 k-points, 1 k-point for the optics, 95 empty bands): 37 s on 16 vCPUs (AMD EPYC).", "Together these used 40 vCPU-minutes."]}}